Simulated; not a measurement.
{"series": "H replaced by Cl (2/3 for each (1×1) cell), on H-ended (111) faces of the class: group IV", "what_changes": "the material, and with it the slab's cell and thickness", "about": "These values are gathered from the members' own records, and the series may have further members that aren't given here. A pair of members is compared in the methods that have both. The methods disagree on it if two put it in opposite orders, each by more than any stated margin, and it's otherwise too close to tell if one is within that margin. Signs are counted likewise. A percentage is null where the mean size is within the margin. Agreement between methods doesn't show that they're right.", "quantities": [{"quantity": "the mean energy of H(surface) + HCl(g) → Cl(surface) + H₂(g), in eV", "methods_and_checks": ["r²SCAN+rVV10, on the lowest structures that a search on learned potentials and DFT's relaxations found. A mean or a change counts from the starting surface. RPBE, rev-vdW-DF2 and HSE06 are single points on the r²SCAN+rVV10 structures and lattice, and of those only rev-vdW-DF2 has dispersion. The cell keeps the untreated lattice, so a modified layer can be strained. Energies have no zero-point, thermal or spin–orbit terms, and none is a barrier. Against measurements, r²SCAN+rVV10 overbound atoms on metals by a mean 12% of their bonds (28% for halogens), where RPBE erred by 5%, and its shifts of levels were off by 38%. Both missed our marks. No binding energy was checked on a semiconductor."], "members": [{"member": "Ge(111), with one H on each top Ge atom, at 4.8 per nm²", "note": "The added atoms lie on the surface, and break none of its back bonds.", "r²SCAN+rVV10": -0.68, "RPBE": -0.46, "rev-vdW-DF2": -0.69, "HSE06": -0.45}, {"member": "Si(111), with one H on each top Si atom, at 5.2 per nm²", "note": "The added atoms lie on the surface, and break none of its back bonds.", "r²SCAN+rVV10": -0.84, "RPBE": -0.58, "rev-vdW-DF2": -0.84, "HSE06": -0.61}], "agreement": {"margin": 0.03, "all methods": {"on_each_member's_sign": {"agree": 2, "disagree": 0}, "on_each_pair's_order": {"agree": 1, "disagree": 0}}, "RPBE against r²SCAN+rVV10": {"on_each_member's_sign": {"agree": 2, "disagree": 0}, "on_each_pair's_order": {"agree": 1, "disagree": 0}, "mean_difference": 0.24, "mean_absolute_difference_as_percent_of_the_mean_size": 31.6, "mean_absolute_difference_in_changes_between_members_as_percent_of_their_mean_size": 25.0}, "rev-vdW-DF2 against r²SCAN+rVV10": {"on_each_member's_sign": {"agree": 2, "disagree": 0}, "on_each_pair's_order": {"agree": 1, "disagree": 0}, "mean_difference": -0.005, "mean_absolute_difference_as_percent_of_the_mean_size": 0.7, "mean_absolute_difference_in_changes_between_members_as_percent_of_their_mean_size": 6.2}, "HSE06 against r²SCAN+rVV10": {"on_each_member's_sign": {"agree": 2, "disagree": 0}, "on_each_pair's_order": {"agree": 1, "disagree": 0}, "mean_difference": 0.23, "mean_absolute_difference_as_percent_of_the_mean_size": 30.3, "mean_absolute_difference_in_changes_between_members_as_percent_of_their_mean_size": 0.0}}}, {"quantity": "the rise of the vacuum level over the slab's inside, in eV", "methods_and_checks": ["r²SCAN+rVV10, on the lowest structures that a search on learned potentials and DFT's relaxations found. A mean or a change counts from the starting surface. RPBE, rev-vdW-DF2 and HSE06 are single points on the r²SCAN+rVV10 structures and lattice, and of those only rev-vdW-DF2 has dispersion. The cell keeps the untreated lattice, so a modified layer can be strained. Energies have no zero-point, thermal or spin–orbit terms, and none is a barrier. Against measurements, r²SCAN+rVV10 overbound atoms on metals by a mean 12% of their bonds (28% for halogens), where RPBE erred by 5%, and its shifts of levels were off by 38%. Both missed our marks. No binding energy was checked on a semiconductor."], "members": [{"member": "Ge(111), with one H on each top Ge atom, at 4.8 per nm²", "r²SCAN+rVV10": 1.37, "RPBE": 1.3, "rev-vdW-DF2": 1.29, "HSE06": 1.42}, {"member": "Si(111), with one H on each top Si atom, at 5.2 per nm²", "r²SCAN+rVV10": 0.9, "RPBE": 0.85, "rev-vdW-DF2": 0.86, "HSE06": 0.97}], "agreement": {"margin": 0.03, "all methods": {"on_each_member's_sign": {"agree": 2, "disagree": 0}, "on_each_pair's_order": {"agree": 1, "disagree": 0}}, "RPBE against r²SCAN+rVV10": {"on_each_member's_sign": {"agree": 2, "disagree": 0}, "on_each_pair's_order": {"agree": 1, "disagree": 0}, "mean_difference": -0.06, "mean_absolute_difference_as_percent_of_the_mean_size": 5.3, "mean_absolute_difference_in_changes_between_members_as_percent_of_their_mean_size": 4.3}, "rev-vdW-DF2 against r²SCAN+rVV10": {"on_each_member's_sign": {"agree": 2, "disagree": 0}, "on_each_pair's_order": {"agree": 1, "disagree": 0}, "mean_difference": -0.06, "mean_absolute_difference_as_percent_of_the_mean_size": 5.3, "mean_absolute_difference_in_changes_between_members_as_percent_of_their_mean_size": 8.5}, "HSE06 against r²SCAN+rVV10": {"on_each_member's_sign": {"agree": 2, "disagree": 0}, "on_each_pair's_order": {"agree": 1, "disagree": 0}, "mean_difference": 0.06, "mean_absolute_difference_as_percent_of_the_mean_size": 5.3, "mean_absolute_difference_in_changes_between_members_as_percent_of_their_mean_size": 4.3}}}]}